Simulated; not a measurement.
{"formula": "K2Na2W3MoO12", "space_group": "Amm2", "property": "electric field gradients and quadrupole couplings", "method": {"name": "r²SCAN+U (U = 3 eV on W and 2.7 eV on Mo)", "program": "dft", "known_error": "In our tests on 74 crystals, none a known magnet or with a U, 83 quadrupole couplings lay typically 10% from the measured ones, but small ones can be far off, and in four salts with nearly degenerate d orbitals Fe's Mössbauer splittings were mostly 1.6 to 3 times too large."}, "notes": ["The gradients are for atoms at rest. Vzz is the tensor's principal value of largest size. A coupling is the size of eQVzz/h, for the isotope's tabulated quadrupole moment Q (Stone, IAEA, INDC(NDS)-0833, 2021). A site's number counts its element's sites in the structure's order.", "Spin–orbit coupling is left out, which can move the gradients at and beside W. In our tests it moved some heavy elements' by next to nothing, and Bi's in Bi₂Se₃ by over half.", "We haven't compared a gradient at W1, W2, W3, W4, W5 and W6 with measurement, so the known error doesn't cover it.", "The gradients are those of the magnetic state, whose order, uneven filling of the orbitals or slight distortion can give a site a gradient or an asymmetry that the structure's symmetry forbids. Where it makes a site's atoms differ, the largest is given. An NQR line leaves out the hyperfine field of that order, which would split it.", "The remaining notes are on the crystal's structure and ground state.", "The magnetic orders were compared without spin–orbit coupling, which is strong on W, and can change which is lowest.", "r²SCAN+U can choose the wrong magnetic order, or give one to a crystal that really has none.", "With a U, an order of the d orbitals can distort a crystal far more than it really does."], "caution": "Some of these results are doubtful; see the notes after them.", "values": {"sites": {"K": {"Vzz_1e21_V_per_m2": -0.11, "asymmetry": 0.68, "isotope": "39K", "quadrupole_coupling_size_MHz": 0.166, "highest_NQR_line_MHz": 0.089}, "Na": {"Vzz_1e21_V_per_m2": -0.1, "asymmetry": 0.38, "Vzz_axis": "at 28° to its shortest bond (to O)", "isotope": "23Na", "quadrupole_coupling_size_MHz": 0.241, "highest_NQR_line_MHz": 0.123}, "W1": {"Vzz_1e21_V_per_m2": -3.66, "asymmetry": 0.9}, "W2": {"Vzz_1e21_V_per_m2": -21.4, "asymmetry": 0.45}, "W3": {"Vzz_1e21_V_per_m2": 6.36, "asymmetry": 0.54}, "W4": {"Vzz_1e21_V_per_m2": 24.0, "asymmetry": 0.8}, "W5": {"Vzz_1e21_V_per_m2": -17.3, "asymmetry": 0.47}, "W6": {"Vzz_1e21_V_per_m2": -20.0, "asymmetry": 0.47}, "Mo1": {"Vzz_1e21_V_per_m2": -7.45, "asymmetry": 0.19, "isotope": "95Mo", "quadrupole_coupling_size_MHz": 3.96, "highest_NQR_line_MHz": 1.18}, "Mo2": {"Vzz_1e21_V_per_m2": -7.36, "asymmetry": 0.19, "isotope": "95Mo", "quadrupole_coupling_size_MHz": 3.92, "highest_NQR_line_MHz": 1.17}, "O1": {"Vzz_1e21_V_per_m2": 4.44, "asymmetry": 0.22, "isotope": "17O", "quadrupole_coupling_size_MHz": 2.75, "highest_NQR_line_MHz": 0.816}, "O2": {"Vzz_1e21_V_per_m2": 3.84, "asymmetry": 0.31, "isotope": "17O", "quadrupole_coupling_size_MHz": 2.38, "highest_NQR_line_MHz": 0.7}, "O3": {"Vzz_1e21_V_per_m2": 4.94, "asymmetry": 0.08, "isotope": "17O", "quadrupole_coupling_size_MHz": 3.06, "highest_NQR_line_MHz": 0.916}, "O4": {"Vzz_1e21_V_per_m2": 4.79, "asymmetry": 0.35, "isotope": "17O", "quadrupole_coupling_size_MHz": 2.96, "highest_NQR_line_MHz": 0.869}, "O5": {"Vzz_1e21_V_per_m2": 3.26, "asymmetry": 0.11, "isotope": "17O", "quadrupole_coupling_size_MHz": 2.02, "highest_NQR_line_MHz": 0.604}, "O6": {"Vzz_1e21_V_per_m2": 3.13, "asymmetry": 0.31, "isotope": "17O", "quadrupole_coupling_size_MHz": 1.93, "highest_NQR_line_MHz": 0.57}, "O7": {"Vzz_1e21_V_per_m2": 2.39, "asymmetry": 0.28, "isotope": "17O", "quadrupole_coupling_size_MHz": 1.48, "highest_NQR_line_MHz": 0.437}, "O8": {"Vzz_1e21_V_per_m2": 2.31, "asymmetry": 0.35, "isotope": "17O", "quadrupole_coupling_size_MHz": 1.43, "highest_NQR_line_MHz": 0.419}, "O9": {"Vzz_1e21_V_per_m2": 2.23, "asymmetry": 0.41, "isotope": "17O", "quadrupole_coupling_size_MHz": 1.38, "highest_NQR_line_MHz": 0.401}, "O10": {"Vzz_1e21_V_per_m2": 2.89, "asymmetry": 0.58, "isotope": "17O", "quadrupole_coupling_size_MHz": 1.79, "highest_NQR_line_MHz": 0.508}, "O11": {"Vzz_1e21_V_per_m2": 4.81, "asymmetry": 0.08, "isotope": "17O", "quadrupole_coupling_size_MHz": 2.98, "highest_NQR_line_MHz": 0.893}, "O12": {"Vzz_1e21_V_per_m2": 5.05, "asymmetry": 0.05, "isotope": "17O", "quadrupole_coupling_size_MHz": 3.13, "highest_NQR_line_MHz": 0.938}, "O13": {"Vzz_1e21_V_per_m2": 4.61, "asymmetry": 0.71, "isotope": "17O", "quadrupole_coupling_size_MHz": 2.85, "highest_NQR_line_MHz": 0.791}, "O14": {"Vzz_1e21_V_per_m2": 4.64, "asymmetry": 0.28, "isotope": "17O", "quadrupole_coupling_size_MHz": 2.87, "highest_NQR_line_MHz": 0.848}, "O15": {"Vzz_1e21_V_per_m2": 5.03, "asymmetry": 0.3, "isotope": "17O", "quadrupole_coupling_size_MHz": 3.12, "highest_NQR_line_MHz": 0.919}, "O16": {"Vzz_1e21_V_per_m2": null}}}, "structure": {"cell": {"a": 7.872, "b": 7.859, "c": 15.708}, "sites": [["K", "8f", 0.2522, 0.2496, 0], ["Na", "8f", 0.2602, 0.2498, 0.2522], ["W", "2a", 0, 0, 0.1267], ["W", "2a", 0, 0, 0.3735], ["W", "2a", 0, 0, 0.6257], ["W", "2a", 0, 0, 0.8727], ["W", "2b", 0.5, 0, 0.1273], ["W", "2b", 0.5, 0, 0.6273], ["Mo", "2b", 0.5, 0, 0.3747], ["Mo", "2b", 0.5, 0, 0.8754], ["O", "2a", 0, 0, 0.0025], ["O", "2a", 0, 0, 0.2466], ["O", "2a", 0, 0, 0.5039], ["O", "2a", 0, 0, 0.7495], ["O", "2b", 0.5, 0, 0.0073], ["O", "2b", 0.5, 0, 0.2465], ["O", "2b", 0.5, 0, 0.5081], ["O", "2b", 0.5, 0, 0.7459], ["O", "4c", 0.2377, 0, 0.3727], ["O", "4c", 0.2385, 0, 0.8733], ["O", "4c", 0.2439, 0, 0.6289], ["O", "4c", 0.2522, 0, 0.128], ["O", "4d", 0, 0.2454, 0.8728], ["O", "4d", 0, 0.2462, 0.6273], ["O", "4e", 0.5, 0.2461, 0.1291], ["O", "4e", 0.5, 0.2497, 0.8728]], "relaxed_in": "r²SCAN+U (U = 3 eV on W and 2.7 eV on Mo)", "starting_structure": "a calculated one from the Materials Project"}, "ground_state": {"method": "r²SCAN+U", "program": "dft", "energy_above_hull_meV_per_atom": 31, "magnetic_order": "ferrimagnetic", "kind_of_order_is_decided_in_this_method": false}, "notes_on_the_results": {"notes": ["In 10²¹ V/m², Vzz comes out as +2.03 (asymmetry 0.01) at O16. That isn't given as a value, since it changes much with the k-points.", "At Na, a coarser mesh of k-points changes the gradient by 8%.", "At K, W1, W2, W3, W4, W5, W6, Mo1, Mo2, O1, O2, O3, O4, O5, O6, O7, O8, O9, O10, O11, O12, O13, O14 and O15, a coarser mesh of k-points may change the gradient by up to a quarter, or by 0.04 × 10²¹ V/m² where it is small.", "Where the asymmetry is near 1, Vzz's sign and axis say little.", "The remaining notes are on the crystal's structure and ground state.", "The crystal's structure is within 0.1 Å of space group Pmm2.", "The crystal's relaxation began in space group Pmm2 with 20 atoms in the primitive cell, and didn't keep that symmetry.", "The magnetic order is undecided, since an order that lay near or below parallel spins in rougher runs has no final run on this structure.", "The electrons with a U may settle in several states, and this is the lowest that a search found in this cell.", "The crystal comes out as a metal with its U, which suits insulators: a U favours moments, and an order of charges or orbitals that would open a gap can be missed."]}, "run_times": {"this_property": ["r²SCAN+U single point with electric field gradients, 2 runs (40 atoms, spin-polarised): 3.6 min (144 k-points) and 4.3 min (200 k-points) on 16 vCPUs (Intel Xeon)."]}}